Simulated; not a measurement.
{"formula": "NaY(PO4)F", "space_group": "C2/m", "property": "surface energy and band edges", "of": {"face": "(0 0 1)", "termination": "half a plane of Na2O2, with PO at 1.42 Å beneath it as cut"}, "method": {"name": "r²SCAN on a slab, with HSE06 for the band edges that are marked so", "program": "dft", "known_error": "In our tests on ten faces, ionisation energies were on average 0.4 eV off in HSE06 and 0.8 in r²SCAN, and up to 1.1 and 1.7 too low (MgO), and seven faces' affinities 0.3 and 0.4 eV off on average, and up to 0.9 and 1.2; the surface energy is untested."}, "notes": ["The band edges are the crystal's own, and leave out the face's states in the gap.", "The cut leaves half of one plane on each side, and a face that ends in a whole plane can have very different values.", "The cut breaks 25.9 Na–O (2.49 to 3.07 Å), 6.5 Na–F (2.42 Å) and 6.5 Y–O (2.37 Å) bonds per nm², for the two new faces together.", "The slab is bare and stoichiometric. A learned potential (PET-OMat) chose its cut and starting positions, from which r²SCAN relaxed it, with its middle held. A reconstruction may have been missed.", "The remaining notes are on the crystal's structure and ground state.", "The gap in r²SCAN is typically 20 to 30% too narrow, by our tests."], "caution": "Some of these results are doubtful; see the notes after them.", "values": {"surface_energy_J_per_m2": 0.72, "ionisation_energy_eV": 6.92, "electron_affinity_eV": 0.49, "ionisation_energy_hse06_eV": 7.79, "electron_affinity_hse06_eV": 0.27, "gap_at_face_eV": 5.14, "filled_surface_states_above_valence_top_eV": 0.6, "empty_surface_states_below_conduction_bottom_eV": 0.69, "tensile_surface_stress_averaged_over_directions_N_per_m": 1.9, "outer_atoms_move_out_from_slab_middle_A": {"Na": -0.18, "O": 0.06}}, "structure": {"cell": {"a": 8.916, "b": 6.936, "c": 6.472, "beta": 105.99}, "sites": [["Na", "4g", 0, 0.205, 0], ["Y", "4i", 0.2172, 0, 0.6175], ["P", "4i", 0.346, 0, 0.2233], ["O", "4i", 0.2411, 0, 0.992], ["O", "4i", 0.4821, 0, 0.7744], ["O", "8j", 0.1938, 0.3243, 0.6544], ["F", "4i", 0.0192, 0, 0.3096]], "relaxed_in": "r²SCAN", "starting_structure": "a calculated one from the Materials Project", "slab": {"atoms": 48, "thickness_A": 18.7, "surface_cell": {"a": 5.65, "b": 5.65, "gamma": 104.2}}}, "ground_state": {"method": "r²SCAN", "program": "dft", "energy_above_hull_meV_per_atom": 2, "magnetic_order": "none"}, "notes_on_the_results": {"notes": ["The lowest of the face's empty states lies only 1.18 eV under the vacuum level, and so may reach well outside the face.", "The gap is wider than any in our tests, so the band edges may be off by more than in those."]}, "run_times": {"this_property": ["The learned potential PET-OMat, first guess at the structure, which DFT may not use (16 atoms): 14 s on 4 vCPUs (AMD EPYC).", "The learned potential PET-OMat, screening and relaxations of candidate slabs, 3 runs (at most 128 atoms): from 97 s (1 face) to 21 min (13 faces) on 16 vCPUs (AMD EPYC), summing to 25 min.", "r²SCAN relaxation in a fixed cell, 5 runs (9 k-points, cell with vacuum): from 15 s (32 atoms, 5 steps) to 26 s (48 atoms, 6 steps) on 16 vCPUs (AMD EPYC), summing to 99 s.", "r²SCAN single point, 5 runs (cell with vacuum): from 13 s (32 atoms, 16 k-points) to 27 s (48 atoms, 16 k-points) on 16 vCPUs (AMD EPYC), summing to 86 s.", "r²SCAN single point, 5 runs: from 10 s (16 atoms, 54 k-points) to 31 s (32 atoms, 9 k-points, cell with vacuum) on 4 vCPUs (AMD EPYC), summing to 90 s.", "r²SCAN single point with band energies, 2 runs (48 atoms, 16 k-points, cell with vacuum): 43 s (bands at 29 k-points) and 45 s (bands at 38 k-points) on 16 vCPUs (AMD EPYC).", "r²SCAN single point with band energies, 2 runs (16 atoms, bands at 1 k-point): 9 s (30 k-points) and 9 s (45 k-points) on 4 vCPUs (AMD EPYC).", "HSE06 single point with band energies (16 atoms, 30 k-points, bands at 2 k-points): 12 s on 16 vCPUs (AMD EPYC).", "HSE06 single point, 2 runs (32 atoms, cell with vacuum): 28 s (6 k-points) and 35 s (9 k-points) on 16 vCPUs (AMD EPYC).", "Together these used 8.4 vCPU-hours.", "These runs were for 3 cuts of its faces together."]}}